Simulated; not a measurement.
{"formula": "RhF3", "space_group": "R-3c", "property": "point defect", "of": {"defect": "F vacancy"}, "method": {"name": "r²SCAN supercell at one k-point, searched from several starting structures in PBEsol, corrected for its size, and set against HSE06's band edges", "program": "VASP 6.6.1, with our DFT code for the band edges and the permittivity, our DFT code for the search for higher spins, and pydefect 0.10.1 for the correction", "known_error": "Seven anion vacancies' levels were 0.6 eV from measured ones on average; formation energies were 0.5 eV off for Schottky and Frenkel pairs, nearly all in halides, and a like calculation of neutral oxygen vacancies was 0.8 eV off."}, "notes": ["Charges from +1 to −1 were calculated, in a supercell of 64 atoms whose images lie 9.8 Å apart. There, at one mean-value k-point, away from Γ, VASP relaxed eight defect structures with PBEsol, and then, with r²SCAN, the best at each charge that the defect held. A relaxation stops, often at its first step in the second functional, once it is predicted to gain under 4 meV more in the first or 8 meV in the second, and that gain is counted. One that runs out of steps may have up to 50 meV left. The size correction (after Kumagai and Oba) uses a static permittivity of 6.4 to 7.3 by axis.", "F₂ is taken as no richer than at 1000 K and 1 bar, and all else is at 0 K.", "In such a compound of Rh, HSE06's gap may be too wide as well as too narrow, and the levels' depths err with it. The edges' error also passes into the formation energies of charged states, and of those with a shallow or localised carrier.", "The remaining notes are on the crystal's structure and ground state.", "In our tests on compounds of Rh, Ir, Pd, Pt or Au with oxygen or a halogen, the gap in r²SCAN was typically 30 to 50% narrower than HSE06's, which may itself be too wide."], "caution": "Some of these results are doubtful; see the notes after them.", "values": {"host_band_gap_eV": 3.15, "stable_charges": null, "transition_levels": [{"charges": "+1/0", "above_valence_band_eV": null, "below_conduction_band_eV": null}, {"charges": "0/-1", "above_valence_band_eV": 1.95, "below_conduction_band_eV": 1.2}], "formation_energy_with_fermi_level_at_valence_band_top_eV": {"+1": null, "0": 1.92, "-1": 3.87}, "formation_energy_with_fermi_level_in_mid_gap_eV": 1.92, "growth_for_these_energies": {"favours_the_defect": "most", "chemical_potentials_from_elements_at_0_K_eV": {"F": -2.42}, "in_equilibrium_with": ["elemental Rh"]}, "opposite_growth": {"chemical_potentials_from_elements_at_0_K_eV": {"F": -1.09}, "in_equilibrium_with": ["F₂ gas at 1000 K and 1 bar"], "adds_to_formation_energy_eV": 1.32}, "unpaired_electrons": {"+1": null, "0": 1, "-1": 0}, "capture_of_a_carrier": {"charge_before": -1, "captures": "hole", "zero_phonon_line_eV": 1.95, "relaxation_energy_eV": null, "mean_phonon_energy_meV": null, "huang_rhys_factor": null, "classical_barrier_to_nonradiative_capture_eV": null, "emission_peak_if_radiative_eV": null, "emission_width_at_300_K_eV": null}}, "structure": {"cell": {"a": 4.884, "c": 13.603}, "sites": [["Rh", "6b", 0, 0, 0], ["F", "18e", 0.3344, 0, 0.25]], "relaxed_in": "r²SCAN", "starting_structure": "a measured one from the Crystallography Open Database"}, "ground_state": {"method": "r²SCAN", "program": "our DFT code", "energy_above_hull_meV_per_atom": 0, "magnetic_order": "none"}, "notes_on_the_results": {"notes": ["Aligned by the mean electrostatic potential, HSE06's valence-band top lies 1.29 eV below r²SCAN's, and its conduction-band bottom 0.55 eV above r²SCAN's, whose gap is 1.31 eV with the supercell's settings. Unless it is said below, a deep level stays put while those edges move, so its depth changes by that edge's shift.", "At a charge of +1, its 2 nearest Rh (at first 1.98 Å away) move about 0.05 Å outwards. At a charge of 0, with one unpaired electron and 84% of the atoms' spin on two Rh, its 2 nearest Rh (at first 1.98 Å away) move about 0.1 Å inwards. At a charge of −1, its 2 nearest Rh (at first 1.98 Å away) move about 0.3 Å inwards.", "Where a closed shell's last filled and first empty orbitals lay close in energy and were at least partly localised, our DFT code relaxed it in r²SCAN both without spin and as a triplet. For the charge of +1, where they lay 0.21 eV apart, the triplet was then relaxed in VASP too, and there it lies no higher or lower than the closed shell. So the spin at +1 is unsure in r²SCAN. No state with opposed spins and no net moment was sought.", "At a charge of −1 the defect can capture a hole from the valence-band top, which frees 1.95 eV. The energy that the atoms then give to phonons is uncertain, since before they move the captured carrier may lie partly in a band, so it isn't given, and nor is what follows from it. Any error in HSE06's gap passes into these energies.", "This method gives each carrier all of its band edge's move from r²SCAN to HSE06, or none of it, though a carrier may really take a part. Carriers that several atoms near the defect share are given none, which may leave the calculated state too low at a charge of +1. So the energy at a charge of +1 turns on that, and isn't settled. That leaves the list of stable charges and the level (+1/0) unsettled.", "These numbers aren't settled, and are only for information. The charges that came out stable are +1, 0 and −1. With the Fermi level at the valence-band top, the formation energy came out at 0.90 eV at a charge of +1. Counted from the valence-band top, the runs put the level (+1/0) at 1.02 eV."]}, "run_times": {"this_property": ["Our DFT code, r²SCAN single point (8 atoms, 100 k-points): 7 s on 4 vCPUs (AMD EPYC).", "Our DFT code, HSE06 single point with band energies (8 atoms, 196 k-points, bands at 3 k-points): 42 s on 16 vCPUs (AMD EPYC).", "Our DFT code, r²SCAN single point with band energies (8 atoms, 6×6×6 k-mesh, bands at 4 k-points): 7 s on 4 vCPUs (AMD EPYC).", "Our DFT code, r²SCAN DFPT Γ-point phonons, permittivity and Born charges with their ground state (8 atoms, 196 k-points, further k-points of its own for the field's response): 19 s on 16 vCPUs (AMD EPYC).", "pydefect, finite-size charge corrections, 9 runs: 2 to 3 s each on 4 vCPUs, summing to 20 s.", "Our DFT code, r²SCAN relaxation of a supercell's atoms, to compare its spins, 2 runs (63 atoms, 1 k-point): 2.1 min (3 steps) and 11 min (spin-polarised, 6 steps) on 4 vCPUs (Intel Xeon).", "Its runs, timed or not, include those on the perfect crystal, and any on an element, but not those behind its hull of competing phases."]}}